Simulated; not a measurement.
{"formula": "BaFe2Se3", "space_group": "Pmc2_1", "property": "the elastic constants, and the bulk, shear and Young's moduli, in a hybrid", "method": {"name": "small strains in a hybrid, starting from the crystal as relaxed in r²SCANh", "program": "dft", "run_in": "r²SCANh", "as_run": ["The DFT code strained the relaxed crystal in r²SCANh. Its stresses aren't corrected for its coarse k-mesh, since we make no such correction for a magnetic insulator."], "by_quantity": ["bulk modulus: r²SCANh, Hill's mean"], "in_general": "The crystal is strained slightly along each independent direction, in the hybrid that relaxed it and its own magnetic order. Each cell's atoms are relaxed on a coarse k-mesh, and r²SCAN's change of stress on a fine one corrects for that, except in a magnetic or correlated insulator, or where a strain nearly closes r²SCAN's gap. The moduli are Hill's means at 0 K. The DFT code relaxes the crystal and each strained cell's atoms, and gives the stresses. Our own scripts combine them and fit the constants."}, "notes": ["The DFT code strained the relaxed crystal in r²SCANh. Its stresses aren't corrected for its coarse k-mesh, since we make no such correction for a magnetic insulator."], "structure": {"cell": {"a": 5.424, "b": 9.232, "c": 12.319}, "sites": [["Ba", "2a", 0, 0.2222, 0], ["Ba", "2b", 0.5, 0.2705, 0.3658], ["Fe", "4c", 0.2663, 0.1137, 0.6784], ["Fe", "4c", 0.2673, 0.3978, 0.698], ["Se", "2a", 0, 0.0604, 0.2724], ["Se", "2a", 0, 0.2721, 0.5684], ["Se", "2a", 0, 0.4871, 0.3318], ["Se", "2b", 0.5, 0.0061, 0.0394], ["Se", "2b", 0.5, 0.2377, 0.8261], ["Se", "2b", 0.5, 0.4205, 0.1008]], "relaxed_in": "r²SCANh", "starting_structure": "a measured one from the Crystallography Open Database"}, "values": {"bulk_modulus_in_GPa": 35, "shear_modulus_in_GPa": 17, "Young's_modulus_in_GPa": 44}, "notes_on_the_results": {"notes": ["Elastic constants in GPa (atoms relaxed under strains of about 1%, x along a and y in the plane of a and b): C₁₁ = 80.2, C₁₂ = 29.0, C₁₃ = 24.5, C₂₂ = 58.2, C₂₃ = 22.2, C₃₃ = 42.5, C₄₄ = 19.5, C₅₅ = 14.2, C₆₆ = 19.5.", "A polycrystal, by Hill's mean: bulk modulus 35.4 GPa, shear modulus 17.2 GPa, Young's modulus 44.4 GPa, Poisson's ratio 0.29."]}, "run_times": {"this_calculation": ["r²SCANh relaxation in a fixed cell for the elastic constants, 7 runs (48 atoms, 3 k-points, spin-polarised): from 58 s (3 steps) to 3.8 min (6 steps) on 32 vCPUs, summing to 11 min."]}}